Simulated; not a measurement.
{"formula": "AuSn", "space_group": "P6_3/mmc", "property": "orbital make-up of the electronic states", "method": {"name": "r²SCAN, with Löwdin's projections of the states", "program": "our DFT code", "known_error": "In our tests on 61 crystals, our DFT code and VASP agreed within 0.05 eV on a centre and 1 point on a share nine times in ten, but another choice of orbitals often changes a share by 10 to 60% of itself, and typically moves a centre by 0.1 eV, or by 0.3 for an early metal's d and 0.7 for a metal's p."}, "notes": ["Our DFT code projects the states on free atoms' orbitals, made orthogonal by Löwdin's method, and our own script averages over energy, so counts and shares are approximate.", "A shell's centre is the mean energy of the middle 80% of its filled states, over all its element's atoms, and its marks are the means around their 10% and 90% points. Its count includes its share of the bonds, so a formally empty shell has one too.", "Energies are from the Fermi level, and states are counted down to −12 eV, or −17 for Sn 5s and Sn 5p. A shell may have gaps between its marks, so its centre is a mean and needn't be a level. Weight in a distant band can pull a mark far out, and the centre too.", "Densities of states are of both spins, and are converged to about 5%, except beside narrow peaks and in dips. Those at the Fermi level are averaged over about 0.1 eV, so beside a steep edge they take in its tail.", "The rest of the states lies in shells that aren't named, such as most elements' outer s, or in no orbital, as between the atoms. Most metals' empty p shells aren't projected on, so their neighbours' counts and shares take in part of that weight.", "These states are calculated without spin–orbit coupling, which would split Au 5d and Sn 5p."], "structure": {"cell": {"a": 4.355, "c": 5.602}, "sites": [["Au", "2a", 0, 0, 0], ["Sn", "2c", "1/3", "2/3", 0.25]], "relaxed_in": "r²SCAN", "starting_structure": "a measured one from the Crystallography Open Database"}, "values": {"filled_shells": {"Au 5d": {"electrons_per_atom": 9.6, "centre_eV": -5.22, "lower_mark_eV": -6.7, "upper_mark_eV": -3.7}, "Sn 5s": {"electrons_per_atom": 1.7, "centre_eV": -7.13, "lower_mark_eV": -9.8, "upper_mark_eV": -1.8}, "Sn 5p": {"electrons_per_atom": 2.6, "centre_eV": -3.49, "lower_mark_eV": -7.2, "upper_mark_eV": -0.7}}, "states_at_the_fermi_level_per_eV_per_atom": 0.32, "mean_states_per_eV_per_atom_in_ranges_from_the_fermi_level": {"−1.5 to 0 eV": 0.41, "−0.3 to 0 eV": 0.32, "0 to 0.3 eV": 0.35, "0 to 1.5 eV": 0.37}, "shares_at_the_fermi_level_percent": {"Sn 5p": 62, "Sn 5s": 14, "Au 5d": 13, "the rest": 11}, "states_at_the_fermi_level_per_eV_per_atom_of_its_element": {"Au 5d": 0.084, "Sn 5s": 0.088, "Sn 5p": 0.4}}, "ground_state": {"method": "r²SCAN", "program": "our DFT code", "energy_above_hull_meV_per_atom": 0, "magnetic_order": "none"}, "notes_on_the_results": {"notes": ["Within 1.5 eV of the Fermi level the density of states, per eV and atom and averaged over about 0.1 eV, is highest (0.65) at −1.20 eV. It stays above half of that from −2.23 to −0.53 eV. Within 1.5 eV of the Fermi level it is lowest (0.32) at −0.35 eV."]}, "run_times": {"this_property": ["Our DFT code, r²SCAN single point with density of states (4 atoms, 700 k-points, 3,468-point k-mesh for the density of states): 12 s on 4 vCPUs (AMD EPYC)."]}}